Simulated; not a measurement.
{"material": "NiSb on ZnTe(110)", "family": "semiconductors under one contact", "design": {"semiconductor": "ZnTe", "face": "(110)", "contact": "NiSb"}, "name": "NiSb on ZnTe(110)", "semiconductor": "ZnTe", "semiconductor_face": "(110)", "contact": "NiSb", "contact_structure": "NiAs type", "contact_space_group": "P6_3/mmc", "spin": "none, so any magnetic order is left out", "terminating_element": null, "segregated_element": null, "method": "Periodic cells of alternating semiconductor and contact, each with two interfaces and its own orientation of the contact, which takes the strain. The learned potential PET-MAD chose each cell's endings and arrangement. Our DFT code then relaxed all but the semiconductor's middle in r²SCAN (PAW, 480 eV). A barrier joins r²SCAN's Fermi level to the bulk's HSE06 band edges through the electrostatic potential in that middle, with spin–orbit coupling in the valence edge. It and the interface energy are means of the cell's two interfaces. The interface energy is against the bulk semiconductor and the strained contact, whose strain energy is the learned potential's, at the chemical potentials given, which are in the middle of any range that is left free, and against the pure element for any added atoms. That with no reservoir has each cell at the potentials that favour it least, of those that the two crystals allow. A relaxation has settled once its forces are under 0.12 eV/Å and the next step promises under 0.03 eV, or once they are under 0.35 eV/Å and two steps have gained under 0.03 eV.", "check_against_measurements": {"summary": "The calculated electron barriers were compared with 84 published values, for cleanly laid metals and a few silicides on 16 semiconductors, and their difference between two semiconductors under one contact was 0.42 eV off (root mean square), or 0.38 eV without two partly finished cases. Diamond, SiC, GaN and ZnO were then set aside, as their barriers had been 0.6 to 1.2 eV off in separate checks of changing the contact, and on the other eleven it was 0.30 eV off, against 0.58 eV for predicting none, with barriers that were 0.16 eV too low on average, and nearly 0.4 eV on ZnS, ZnTe and CdTe. The difference between two contacts on one III–V crystal was worse than predicting none, and so was that between two nitrides or other such compounds on Si or Ge. On Ge, counting a later comparison, six of the seven contacts that were calculated under 0.35 eV measure 0.49 to 0.60. The ordered alloys, InAs, GaSb, AlSb, AlP, BP, BAs, BeTe, CdSe, the polar faces of CdS, compound contacts on any of these but Si and Ge, hole barriers, interface energies and the effect of changing the face are unchecked.", "properties": {"electron barrier": {"bar": "missed, with an error in a change of 0.42 eV, against a bar of 0.40 and 1.50 for predicting no change, once two partly finished cases are counted", "least_change_taken_as_resolved": "0.45 eV"}}, "failed": {"a barrier's change between two contacts on one III–V crystal": "an error in a change of 0.22 eV, against a bar of 0.40 and 0.17 for predicting no change", "a barrier's change between two nitrides or other such compounds on Si or Ge": "an error in a change of 0.36 eV, against a bar of 0.40 and 0.26 for predicting no change"}}, "notes": ["every interface is clean and at 0 K; the search lets the outer 3 to 4 Å of each crystal mix, which for a reactive metal can take up most or all of the contact, as that may be only 11 Å thick", "the search is short and can miss the lowest arrangement, and the barriers have no image lowering or band bending", "the k-mesh is shifted to leave out the zone's centre, so states at a band's very edge aren't sampled; a negative barrier means that the Fermi level lies in the band, and its size is rough", "VASP supplied the band edges' small steps from the k-mesh to the true extrema, and the spin–orbit shift"], "electron_barrier_eV": 1.11, "hole_barrier_eV": 0.85, "hse06_band_gap_eV": 1.96, "interface_energy_J_per_m2": 0.83, "interface_energy_with_no_reservoir_J_per_m2": 0.96, "values_are": "means over the cells", "cells_without_a_result": 0, "barrier_standard_error_eV": 0.1, "barrier_standard_error_is": "from the 0.14 eV by which such a contact's cells usually scatter", "chemical_potentials_against_the_elements_eV": {"Zn": -0.57, "Te": -0.57, "Ni": -0.25, "Sb": -0.25}, "cells": [{"contact_face": "(10-10)", "contact_strains_percent": [3.4, -4.7], "area_angstrom2": 79.3, "formula": "Ni32Sb36Te38Zn38", "electron_barrier_eV": 1.1, "hole_barrier_eV": 0.86, "interface_energy_J_per_m2": 0.88, "k_mesh": [4, 4, 1], "largest_force_eV_per_angstrom": 0.023, "relaxation_settled": true, "thickest_mixed_layer_angstrom": 0.0, "contact_atoms": 68, "contact_atoms_over_3.6_angstrom_from_the_semiconductors": 54, "structure_from_the_learned_potential": {"lattice_angstrom": [[4.324, 6.115, 0.0], [-8.647, 6.115, 0.0], [-2.196, 4.897, 44.271]], "species": ["Ni", "Ni", "Ni", "Ni", "Ni", "Ni", "Ni", "Ni", "Sb", "Sb", "Sb", "Sb", "Sb", "Sb", "Sb", "Sb", "Te", "Te", "Te", "Zn", "Zn", "Zn", "Zn", "Zn", "Zn", "Te", "Te", "Te", "Te", "Te", "Te", "Zn", "Zn", "Zn", "Zn", "Zn", "Zn", "Te", "Te", "Te", "Te", "Te", "Te", "Zn", "Zn", "Zn", "Te", "Te", "Te", "Zn", "Zn", "Zn", "Te", "Te", "Te", "Zn", "Zn", "Zn", "Te", "Te", "Te", "Zn", "Zn", "Zn", "Te", "Te", "Te", "Zn", "Zn", "Zn", "Te", "Te", "Te", "Zn", "Zn", "Zn", "Zn", "Te", "Zn", "Zn", "Te", "Te", "Zn", "Te", "Te", "Zn", "Te", "Zn", "Te", "Te", "Zn", "Zn", "Sb", "Sb", "Sb", "Sb", "Ni", "Ni", "Ni", "Ni", "Ni", "Ni", "Ni", "Ni", "Sb", "Sb", "Sb", "Sb", "Sb", "Sb", "Sb", "Sb", "Ni", "Ni", "Ni", "Ni", "Ni", "Ni", "Ni", "Ni", "Sb", "Sb", "Sb", "Sb", "Sb", "Sb", "Sb", "Sb", "Ni", "Ni", "Ni", "Ni", "Ni", "Ni", "Ni", "Ni", "Sb", "Sb", "Sb", "Sb", "Sb", "Sb", "Sb", "Sb"], "cartesian_positions_angstrom": [[-5.431, 6.977, -20.07], [1.124, 2.43, -20.064], [-1.064, 3.977, -20.049], [1.062, 6.974, -20.043], [-3.24, 5.429, -20.049], [-1.041, 8.547, -20.04], [3.242, 5.433, -20.038], [-3.222, 10.092, -20.04], [-7.589, 6.264, -18.74], [-5.367, 9.264, -18.742], [-1.096, 6.255, -18.731], [-3.204, 3.149, -18.733], [-4.526, 5.965, -17.89], [0.224, 3.459, -17.877], [-1.93, 9.605, -17.858], [1.956, 5.932, -17.857], [-4.336, 10.849, -14.27], [-4.323, 4.714, -14.201], [-0.014, 4.747, -14.2], [-2.186, 9.616, -13.548], [2.156, 3.521, -13.523], [-2.162, 3.506, -13.484], [-4.321, 12.198, -11.988], [-4.329, 6.097, -11.951], [-0.012, 6.105, -11.94], [-6.493, 7.636, -11.876], [-2.175, 7.643, -11.87], [2.163, 7.623, -11.85], [-4.328, 10.712, -9.761], [-4.326, 4.596, -9.744], [-0.004, 4.598, -9.739], [-6.488, 9.173, -9.702], [-2.166, 9.177, -9.698], [-2.161, 3.059, -9.688], [-4.324, 12.221, -7.575], [-4.325, 6.111, -7.568], [-0.003, 6.112, -7.565], [-6.488, 7.638, -7.561], [-2.165, 7.64, -7.559], [2.161, 7.635, -7.554], [-4.324, 4.586, -5.405], [-4.324, 10.701, -5.405], [0.0, 4.586, -5.405], [-2.162, 9.172, -5.405], [-6.486, 9.172, -5.405], [-2.162, 3.057, -5.405], [-2.162, 7.643, -3.243], [-6.486, 7.643, -3.243], [-2.162, 1.529, -3.243], [-4.324, 6.115, -3.243], [-8.647, 6.115, -3.243], [0.0, 6.115, -3.243], [-4.324, 4.586, -1.081], [-4.324, 10.701, -1.081], [0.0, 4.586, -1.081], [-2.162, 9.172, -1.081], [-6.486, 9.172, -1.081], [-2.162, 3.057, -1.081], [-2.162, 7.643, 1.081], [-6.486, 7.643, 1.081], [-2.162, 1.529, 1.081], [-4.324, 6.115, 1.081], [-8.647, 6.115, 1.081], [0.0, 6.115, 1.081], [-4.324, 4.586, 3.243], [-4.324, 10.701, 3.243], [0.0, 4.586, 3.243], [-2.162, 9.172, 3.243], [-6.486, 9.172, 3.243], [-2.162, 3.057, 3.243], [-2.162, 7.643, 5.405], [-6.486, 7.643, 5.405], [-2.162, 1.529, 5.405], [-4.324, 6.115, 5.405], [-8.647, 6.115, 5.405], [0.0, 6.115, 5.405], [-6.411, 9.241, 7.503], [-0.03, 4.501, 7.536], [-2.171, 9.208, 7.54], [-2.214, 3.014, 7.562], [-4.284, 10.781, 7.587], [-4.322, 4.584, 7.628], [-0.142, 6.08, 9.602], [2.07, 7.496, 9.662], [-6.322, 7.758, 9.677], [0.134, 0.198, 9.688], [-2.217, 7.668, 9.723], [-4.321, 5.994, 9.88], [-3.658, 10.807, 11.745], [-1.082, 4.716, 11.798], [-5.347, 8.58, 12.012], [-2.792, 2.456, 12.008], [-4.409, 5.085, 12.515], [2.057, 5.042, 12.789], [-2.144, 8.029, 12.816], [0.042, 1.916, 12.867], [-0.003, 8.932, 13.83], [-4.348, 7.3, 13.871], [-2.178, 10.403, 13.856], [-2.22, 5.735, 13.867], [2.167, 7.311, 14.02], [-4.383, 11.832, 14.022], [-6.53, 8.903, 14.083], [-0.039, 4.23, 14.094], [-0.039, 6.605, 15.081], [-6.51, 6.566, 15.089], [-4.319, 9.546, 15.156], [-2.216, 3.469, 15.168], [-3.256, 6.522, 16.139], [1.025, 3.514, 16.271], [-1.115, 9.622, 16.13], [3.242, 6.518, 16.219], [-3.287, 4.252, 17.381], [-7.583, 7.309, 17.392], [-1.104, 7.316, 17.341], [-5.431, 10.354, 17.412], [-1.118, 2.702, 17.414], [-5.432, 5.784, 17.342], [1.056, 5.805, 17.402], [-3.25, 8.819, 17.372], [-1.12, 5.027, 18.548], [-5.411, 8.055, 18.559], [1.042, 8.078, 18.565], [-3.263, 11.126, 18.55], [-4.356, 5.023, 19.616], [-0.022, 1.952, 19.642], [-2.182, 8.068, 19.616], [2.138, 5.019, 19.642], [-0.022, 8.838, 20.793], [-4.351, 11.896, 20.82], [-2.197, 5.784, 20.809], [-6.503, 8.83, 20.795], [2.143, 7.306, 20.825], [-2.191, 10.368, 20.787], [-0.033, 4.254, 20.788], [-4.341, 7.302, 20.817], [-2.189, 3.489, 21.997], [-6.508, 6.541, 21.998], [-0.03, 6.544, 21.98], [-4.345, 9.598, 21.99], [-1.106, 9.603, 23.033], [3.222, 6.545, 23.107], [-3.268, 6.544, 23.102], [1.056, 3.484, 23.033]]}, "structure_relaxed_in_r2scan": {"lattice_angstrom": [[4.324, 6.115, 0.0], [-8.647, 6.115, 0.0], [-2.197, 4.891, 44.32]], "species": ["Ni", "Ni", "Ni", "Ni", "Ni", "Ni", "Ni", "Ni", "Sb", "Sb", "Sb", "Sb", "Sb", "Sb", "Sb", "Sb", "Te", "Te", "Te", "Zn", "Zn", "Zn", "Zn", "Zn", "Zn", "Te", "Te", "Te", "Te", "Te", "Te", "Zn", "Zn", "Zn", "Zn", "Zn", "Zn", "Te", "Te", "Te", "Te", "Te", "Te", "Zn", "Zn", "Zn", "Te", "Te", "Te", "Zn", "Zn", "Zn", "Te", "Te", "Te", "Zn", "Zn", "Zn", "Te", "Te", "Te", "Zn", "Zn", "Zn", "Te", "Te", "Te", "Zn", "Zn", "Zn", "Te", "Te", "Te", "Zn", "Zn", "Zn", "Zn", "Te", "Zn", "Zn", "Te", "Te", "Zn", "Te", "Te", "Zn", "Te", "Zn", "Te", "Te", "Zn", "Zn", "Sb", "Sb", "Sb", "Sb", "Ni", "Ni", "Ni", "Ni", "Ni", "Ni", "Ni", "Ni", "Sb", "Sb", "Sb", "Sb", "Sb", "Sb", "Sb", "Sb", "Ni", "Ni", "Ni", "Ni", "Ni", "Ni", "Ni", "Ni", "Sb", "Sb", "Sb", "Sb", "Sb", "Sb", "Sb", "Sb", "Ni", "Ni", "Ni", "Ni", "Ni", "Ni", "Ni", "Ni", "Sb", "Sb", "Sb", "Sb", "Sb", "Sb", "Sb", "Sb"], "cartesian_positions_angstrom": [[-5.432, 6.988, -20.079], [1.118, 2.426, -20.074], [-1.068, 3.976, -20.052], [1.059, 6.984, -20.049], [-3.229, 5.435, -20.054], [-1.039, 8.537, -20.052], [3.251, 5.446, -20.044], [-3.226, 10.093, -20.039], [-7.585, 6.268, -18.712], [-5.373, 9.27, -18.74], [-1.103, 6.258, -18.705], [-3.195, 3.15, -18.72], [-4.528, 5.977, -17.892], [0.219, 3.445, -17.887], [-1.93, 9.58, -17.869], [1.961, 5.953, -17.863], [-4.334, 10.841, -14.265], [-4.325, 4.704, -14.195], [-0.016, 4.743, -14.198], [-2.185, 9.6, -13.547], [2.156, 3.51, -13.53], [-2.16, 3.49, -13.498], [-4.327, 12.194, -12.002], [-4.332, 6.09, -11.963], [-0.014, 6.101, -11.953], [-6.495, 7.635, -11.868], [-2.177, 7.638, -11.854], [2.161, 7.623, -11.842], [-4.328, 10.716, -9.761], [-4.328, 4.597, -9.743], [-0.004, 4.6, -9.74], [-6.49, 9.174, -9.704], [-2.169, 9.179, -9.698], [-2.164, 3.061, -9.691], [-4.326, 12.22, -7.581], [-4.327, 6.109, -7.574], [-0.004, 6.111, -7.571], [-6.488, 7.641, -7.557], [-2.166, 7.642, -7.554], [2.16, 7.639, -7.55], [-4.324, 4.586, -5.405], [-4.324, 10.701, -5.405], [0.0, 4.586, -5.405], [-2.162, 9.172, -5.405], [-6.486, 9.172, -5.405], [-2.162, 3.057, -5.405], [-2.162, 7.643, -3.243], [-6.486, 7.643, -3.243], [-2.162, 1.529, -3.243], [-4.324, 6.115, -3.243], [-8.647, 6.115, -3.243], [0.0, 6.115, -3.243], [-4.324, 4.586, -1.081], [-4.324, 10.701, -1.081], [0.0, 4.586, -1.081], [-2.162, 9.172, -1.081], [-6.486, 9.172, -1.081], [-2.162, 3.057, -1.081], [-2.162, 7.643, 1.081], [-6.486, 7.643, 1.081], [-2.162, 1.529, 1.081], [-4.324, 6.115, 1.081], [-8.647, 6.115, 1.081], [0.0, 6.115, 1.081], [-4.324, 4.586, 3.243], [-4.324, 10.701, 3.243], [0.0, 4.586, 3.243], [-2.162, 9.172, 3.243], [-6.486, 9.172, 3.243], [-2.162, 3.057, 3.243], [-2.162, 7.643, 5.405], [-6.486, 7.643, 5.405], [-2.162, 1.529, 5.405], [-4.324, 6.115, 5.405], [-8.647, 6.115, 5.405], [0.0, 6.115, 5.405], [-6.405, 9.246, 7.506], [-0.031, 4.498, 7.519], [-2.177, 9.221, 7.527], [-2.219, 3.018, 7.56], [-4.284, 10.796, 7.58], [-4.321, 4.585, 7.613], [-0.176, 6.077, 9.592], [2.048, 7.493, 9.631], [-6.314, 7.754, 9.655], [0.124, 0.221, 9.696], [-2.227, 7.692, 9.694], [-4.304, 5.993, 9.876], [-3.641, 10.817, 11.726], [-1.104, 4.722, 11.784], [-5.327, 8.592, 11.986], [-2.805, 2.438, 11.978], [-4.404, 5.084, 12.51], [2.046, 5.055, 12.777], [-2.139, 8.02, 12.826], [0.052, 1.902, 12.873], [0.003, 8.921, 13.828], [-4.351, 7.297, 13.877], [-2.163, 10.382, 13.841], [-2.241, 5.738, 13.862], [2.161, 7.319, 14.03], [-4.383, 11.825, 14.022], [-6.513, 8.895, 14.076], [-0.033, 4.235, 14.088], [-0.042, 6.59, 15.085], [-6.519, 6.552, 15.086], [-4.302, 9.556, 15.153], [-2.196, 3.48, 15.173], [-3.259, 6.526, 16.146], [1.03, 3.51, 16.269], [-1.112, 9.604, 16.127], [3.244, 6.514, 16.222], [-3.282, 4.243, 17.376], [-7.584, 7.314, 17.397], [-1.097, 7.315, 17.343], [-5.436, 10.345, 17.415], [-1.115, 2.69, 17.421], [-5.431, 5.781, 17.331], [1.073, 5.806, 17.404], [-3.254, 8.816, 17.373], [-1.113, 5.022, 18.568], [-5.411, 8.051, 18.583], [1.046, 8.075, 18.595], [-3.264, 11.124, 18.576], [-4.356, 5.018, 19.62], [-0.022, 1.942, 19.666], [-2.183, 8.063, 19.625], [2.138, 5.018, 19.664], [-0.022, 8.836, 20.82], [-4.347, 11.885, 20.852], [-2.191, 5.77, 20.83], [-6.504, 8.83, 20.832], [2.14, 7.307, 20.867], [-2.191, 10.367, 20.808], [-0.034, 4.25, 20.814], [-4.348, 7.298, 20.845], [-2.19, 3.485, 22.059], [-6.512, 6.54, 22.054], [-0.03, 6.542, 22.036], [-4.343, 9.591, 22.048], [-1.104, 9.599, 23.074], [3.218, 6.541, 23.151], [-3.272, 6.54, 23.138], [1.058, 3.48, 23.081]]}}, {"contact_face": "(0001)", "contact_strains_percent": [5.8, -6.6], "area_angstrom2": 105.8, "formula": "Ni48Sb56Te48Zn48", "electron_barrier_eV": 1.12, "hole_barrier_eV": 0.84, "interface_energy_J_per_m2": 0.78, "k_mesh": [4, 2, 1], "largest_force_eV_per_angstrom": 0.041, "relaxation_settled": true, "thickest_mixed_layer_angstrom": 0.0, "contact_atoms": 104, "contact_atoms_over_3.6_angstrom_from_the_semiconductors": 88, "structure_from_the_learned_potential": {"lattice_angstrom": [[4.324, 6.115, 0.0], [-12.971, 6.115, 0.0], [-0.527, -0.82, 44.429]], "species": ["Sb", "Sb", "Sb", "Sb", "Sb", "Sb", "Sb", "Sb", "Ni", "Ni", "Ni", "Ni", "Ni", "Ni", "Ni", "Ni", "Sb", "Sb", "Sb", "Sb", "Sb", "Sb", "Sb", "Sb", "Zn", "Zn", "Zn", "Zn", "Te", "Te", "Te", "Te", "Te", "Te", "Te", "Te", "Zn", "Zn", "Zn", "Zn", "Zn", "Zn", "Zn", "Te", "Te", "Zn", "Te", "Te", "Te", "Te", "Te", "Te", "Zn", "Zn", "Zn", "Zn", "Te", "Te", "Te", "Te", "Zn", "Zn", "Zn", "Zn", "Te", "Te", "Te", "Te", "Zn", "Zn", "Zn", "Zn", "Te", "Te", "Te", "Te", "Zn", "Zn", "Zn", "Zn", "Te", "Te", "Te", "Te", "Zn", "Zn", "Zn", "Zn", "Te", "Te", "Te", "Te", "Zn", "Zn", "Zn", "Zn", "Te", "Te", "Zn", "Zn", "Te", "Te", "Zn", "Zn", "Zn", "Zn", "Zn", "Zn", "Te", "Te", "Te", "Te", "Te", "Te", "Te", "Te", "Zn", "Zn", "Zn", "Zn", "Sb", "Sb", "Sb", "Sb", "Sb", "Sb", "Sb", "Sb", "Ni", "Ni", "Ni", "Ni", "Ni", "Ni", "Ni", "Ni", "Sb", "Sb", "Sb", "Sb", "Sb", "Sb", "Sb", "Sb", "Ni", "Ni", "Ni", "Ni", "Ni", "Ni", "Ni", "Ni", "Sb", "Sb", "Sb", "Sb", "Sb", "Sb", "Sb", "Sb", "Ni", "Ni", "Ni", "Ni", "Ni", "Ni", "Ni", "Ni", "Sb", "Sb", "Sb", "Sb", "Sb", "Sb", "Sb", "Sb", "Ni", "Ni", "Ni", "Ni", "Ni", "Ni", "Ni", "Ni", "Sb", "Sb", "Sb", "Sb", "Sb", "Sb", "Sb", "Sb", "Ni", "Ni", "Ni", "Ni", "Ni", "Ni", "Ni", "Ni"], "cartesian_positions_angstrom": [[-1.238, 8.26, -17.111], [-7.193, 5.956, -17.067], [-4.977, 9.034, -17.056], [-10.986, 6.705, -17.033], [-8.799, 9.779, -17.031], [-1.814, 1.362, -17.027], [-3.44, 5.139, -17.045], [0.34, 4.389, -17.006], [-1.383, 5.967, -15.89], [-5.12, 6.716, -15.798], [2.434, 5.178, -15.776], [-8.914, 7.458, -15.764], [0.25, 2.076, -15.743], [-3.511, 2.871, -15.72], [-6.702, 10.574, -15.701], [-7.21, 3.755, -15.697], [-3.007, 7.54, -14.697], [-6.82, 8.249, -14.653], [0.643, 6.588, -14.595], [-10.637, 8.953, -14.584], [-8.504, 12.008, -14.517], [-1.432, 3.636, -14.492], [-8.957, 5.211, -14.474], [-5.098, 4.494, -14.436], [-4.483, 5.754, -12.012], [-8.72, 6.063, -11.915], [0.131, 6.357, -11.88], [0.026, 0.224, -11.851], [-2.302, 7.41, -11.808], [-6.5, 7.517, -11.808], [-2.058, 1.782, -11.782], [-10.732, 7.756, -11.774], [-8.606, 10.774, -9.8], [0.056, 4.691, -9.783], [-8.669, 4.545, -9.772], [-4.385, 4.476, -9.72], [-6.513, 9.178, -9.7], [-2.228, 9.084, -9.699], [2.202, 3.174, -9.635], [-2.088, 3.153, -9.593], [-4.364, 6.075, -7.579], [-8.658, 6.086, -7.578], [-8.619, 12.232, -7.564], [-6.507, 7.628, -7.575], [-10.79, 7.657, -7.568], [0.023, 6.132, -7.554], [-2.194, 7.59, -7.546], [-2.13, 1.534, -7.534], [-8.647, 4.586, -5.405], [-4.324, 4.586, -5.405], [-8.647, 10.701, -5.405], [0.0, 4.586, -5.405], [-6.486, 9.172, -5.405], [-6.486, 3.057, -5.405], [2.162, 3.057, -5.405], [-2.162, 3.057, -5.405], [-6.486, 7.643, -3.243], [-2.162, 7.643, -3.243], [-10.809, 7.643, -3.243], [-2.162, 1.529, -3.243], [-8.647, 6.115, -3.243], [-4.324, 6.115, -3.243], [-12.971, 6.115, -3.243], [0.0, 6.115, -3.243], [-8.647, 4.586, -1.081], [-4.324, 4.586, -1.081], [-8.647, 10.701, -1.081], [0.0, 4.586, -1.081], [-6.486, 9.172, -1.081], [-6.486, 3.057, -1.081], [-10.809, 9.172, -1.081], [-2.162, 3.057, -1.081], [-6.486, 7.643, 1.081], [-2.162, 7.643, 1.081], [-10.809, 7.643, 1.081], [-2.162, 1.529, 1.081], [-8.647, 6.115, 1.081], [-4.324, 6.115, 1.081], [-12.971, 6.115, 1.081], [0.0, 6.115, 1.081], [-8.647, 4.586, 3.243], [-4.324, 4.586, 3.243], [-8.647, 10.701, 3.243], [0.0, 4.586, 3.243], [-6.486, 9.172, 3.243], [-6.486, 3.057, 3.243], [-10.809, 9.172, 3.243], [-2.162, 3.057, 3.243], [-6.486, 7.643, 5.405], [-2.162, 7.643, 5.405], [-10.809, 7.643, 5.405], [-2.162, 1.529, 5.405], [-8.647, 6.115, 5.405], [-4.324, 6.115, 5.405], [-12.971, 6.115, 5.405], [0.0, 6.115, 5.405], [-4.289, 4.584, 7.529], [-8.676, 4.527, 7.543], [-6.459, 3.069, 7.556], [-2.13, 3.054, 7.566], [0.024, 4.592, 7.564], [-8.665, 10.679, 7.572], [-10.815, 9.137, 7.582], [-6.522, 9.127, 7.583], [-4.243, 6.198, 9.594], [0.047, 6.22, 9.636], [-8.705, 6.014, 9.702], [4.302, 6.106, 9.704], [-6.539, 7.522, 9.718], [-10.824, 7.587, 9.77], [-2.098, 7.734, 9.777], [-2.112, 1.588, 9.796], [-4.206, 4.819, 11.778], [0.091, 4.677, 11.768], [-8.775, 4.328, 11.802], [-8.65, 10.549, 11.804], [-2.121, 3.261, 11.852], [-6.34, 3.28, 11.876], [-10.867, 9.096, 11.919], [-6.632, 8.786, 12.019], [-7.255, 7.506, 14.43], [-11.112, 8.218, 14.466], [-3.589, 6.643, 14.489], [-2.009, 2.789, 14.509], [-5.836, 3.481, 14.586], [0.182, 5.846, 14.583], [-8.971, 11.259, 14.651], [-5.158, 10.551, 14.693], [-9.365, 6.765, 15.695], [-0.208, 1.355, 15.698], [-5.665, 5.878, 15.719], [-1.903, 5.085, 15.741], [-4.041, 2.071, 15.767], [1.907, 4.351, 15.762], [-7.272, 9.726, 15.798], [-3.533, 8.976, 15.885], [-1.812, 7.399, 17.003], [-5.594, 8.15, 17.037], [-3.967, 4.37, 17.019], [-0.166, 3.598, 17.029], [2.021, 6.671, 17.027], [-9.346, 8.965, 17.063], [-11.455, 5.927, 17.051], [-7.718, 5.155, 17.105], [-3.512, 8.952, 18.395], [-5.658, 5.902, 18.363], [-9.431, 6.69, 18.358], [-0.255, 1.318, 18.333], [-4.065, 2.073, 18.342], [-7.276, 9.727, 18.368], [1.902, 4.368, 18.35], [-1.892, 5.113, 18.347], [-3.596, 6.663, 19.643], [-5.761, 3.613, 19.645], [-5.222, 10.504, 19.651], [-9.0, 11.262, 19.633], [0.182, 5.898, 19.624], [-7.38, 7.446, 19.663], [-11.171, 8.203, 19.643], [-1.988, 2.839, 19.627], [-3.5, 8.957, 20.932], [-5.661, 5.897, 20.929], [-9.45, 6.663, 20.936], [-0.262, 1.309, 20.917], [-4.041, 2.066, 20.912], [-7.287, 9.729, 20.935], [1.908, 4.369, 20.919], [-1.875, 5.126, 20.915], [-5.566, 8.189, 22.219], [-7.727, 5.131, 22.219], [-11.514, 5.894, 22.223], [2.002, 6.648, 22.208], [-1.779, 7.416, 22.208], [-9.35, 8.948, 22.219], [-0.158, 3.592, 22.202], [-3.94, 4.358, 22.203], [-3.5, 8.956, 23.497], [-5.662, 5.906, 23.499], [-9.446, 6.665, 23.514], [-0.26, 1.306, 23.504], [-4.038, 2.072, 23.491], [-7.29, 9.719, 23.513], [1.899, 4.358, 23.505], [-1.878, 5.132, 23.488], [-3.595, 6.677, 24.777], [-5.753, 3.62, 24.764], [-5.225, 10.494, 24.788], [-9.017, 11.247, 24.797], [0.186, 5.902, 24.775], [-7.378, 7.439, 24.798], [-11.17, 8.19, 24.8], [-1.972, 2.838, 24.777], [-3.48, 8.977, 26.068], [-5.649, 5.9, 26.061], [-9.445, 6.657, 26.08], [-0.267, 1.287, 26.077], [-4.03, 2.073, 26.058], [-7.279, 9.722, 26.094], [1.882, 4.36, 26.079], [-1.884, 5.123, 26.028]]}, "structure_relaxed_in_r2scan": {"lattice_angstrom": [[4.324, 6.115, 0.0], [-12.971, 6.115, 0.0], [-0.557, -0.831, 44.475]], "species": ["Sb", "Sb", "Sb", "Sb", "Sb", "Sb", "Sb", "Sb", "Ni", "Ni", "Ni", "Ni", "Ni", "Ni", "Ni", "Ni", "Sb", "Sb", "Sb", "Sb", "Sb", "Sb", "Sb", "Sb", "Zn", "Zn", "Zn", "Zn", "Te", "Te", "Te", "Te", "Te", "Te", "Te", "Te", "Zn", "Zn", "Zn", "Zn", "Zn", "Zn", "Zn", "Te", "Te", "Zn", "Te", "Te", "Te", "Te", "Te", "Te", "Zn", "Zn", "Zn", "Zn", "Te", "Te", "Te", "Te", "Zn", "Zn", "Zn", "Zn", "Te", "Te", "Te", "Te", "Zn", "Zn", "Zn", "Zn", "Te", "Te", "Te", "Te", "Zn", "Zn", "Zn", "Zn", "Te", "Te", "Te", "Te", "Zn", "Zn", "Zn", "Zn", "Te", "Te", "Te", "Te", "Zn", "Zn", "Zn", "Zn", "Te", "Te", "Zn", "Zn", "Te", "Te", "Zn", "Zn", "Zn", "Zn", "Zn", "Zn", "Te", "Te", "Te", "Te", "Te", "Te", "Te", "Te", "Zn", "Zn", "Zn", "Zn", "Sb", "Sb", "Sb", "Sb", "Sb", "Sb", "Sb", "Sb", "Ni", "Ni", "Ni", "Ni", "Ni", "Ni", "Ni", "Ni", "Sb", "Sb", "Sb", "Sb", "Sb", "Sb", "Sb", "Sb", "Ni", "Ni", "Ni", "Ni", "Ni", "Ni", "Ni", "Ni", "Sb", "Sb", "Sb", "Sb", "Sb", "Sb", "Sb", "Sb", "Ni", "Ni", "Ni", "Ni", "Ni", "Ni", "Ni", "Ni", "Sb", "Sb", "Sb", "Sb", "Sb", "Sb", "Sb", "Sb", "Ni", "Ni", "Ni", "Ni", "Ni", "Ni", "Ni", "Ni", "Sb", "Sb", "Sb", "Sb", "Sb", "Sb", "Sb", "Sb", "Ni", "Ni", "Ni", "Ni", "Ni", "Ni", "Ni", "Ni"], "cartesian_positions_angstrom": [[-1.228, 8.26, -17.126], [-7.179, 5.973, -17.067], [-4.972, 9.033, -17.062], [-10.981, 6.719, -17.026], [-8.802, 9.785, -17.031], [-1.806, 1.366, -17.023], [-3.422, 5.151, -17.051], [0.346, 4.4, -17.014], [-1.367, 5.993, -15.926], [-5.112, 6.719, -15.798], [2.439, 5.196, -15.804], [-8.9, 7.466, -15.782], [0.265, 2.089, -15.788], [-3.511, 2.876, -15.773], [-6.7, 10.586, -15.722], [-7.207, 3.773, -15.743], [-2.995, 7.566, -14.72], [-6.811, 8.269, -14.653], [0.649, 6.611, -14.589], [-10.631, 8.979, -14.584], [-8.497, 12.04, -14.533], [-1.426, 3.7, -14.548], [-8.951, 5.231, -14.496], [-5.098, 4.495, -14.451], [-4.502, 5.712, -12.014], [-8.731, 6.047, -11.934], [0.124, 6.378, -11.854], [0.02, 0.214, -11.851], [-2.323, 7.376, -11.803], [-6.505, 7.494, -11.799], [-2.068, 1.756, -11.744], [-10.738, 7.732, -11.733], [-8.608, 10.757, -9.781], [0.049, 4.679, -9.76], [-8.668, 4.529, -9.763], [-4.392, 4.454, -9.696], [-6.519, 9.17, -9.711], [-2.236, 9.067, -9.705], [2.194, 3.168, -9.632], [-2.088, 3.142, -9.582], [-4.372, 6.075, -7.593], [-8.659, 6.083, -7.597], [-8.615, 12.23, -7.578], [-6.508, 7.629, -7.568], [-10.788, 7.656, -7.553], [0.024, 6.132, -7.567], [-2.195, 7.585, -7.536], [-2.128, 1.53, -7.514], [-8.647, 4.586, -5.405], [-4.324, 4.586, -5.405], [-8.647, 10.701, -5.405], [0.0, 4.586, -5.405], [-6.486, 9.172, -5.405], [-6.486, 3.057, -5.405], [2.162, 3.057, -5.405], [-2.162, 3.057, -5.405], [-6.486, 7.643, -3.243], [-2.162, 7.643, -3.243], [-10.809, 7.643, -3.243], [-2.162, 1.529, -3.243], [-8.647, 6.115, -3.243], [-4.324, 6.115, -3.243], [-12.971, 6.115, -3.243], [0.0, 6.115, -3.243], [-8.647, 4.586, -1.081], [-4.324, 4.586, -1.081], [-8.647, 10.701, -1.081], [0.0, 4.586, -1.081], [-6.486, 9.172, -1.081], [-6.486, 3.057, -1.081], [-10.809, 9.172, -1.081], [-2.162, 3.057, -1.081], [-6.486, 7.643, 1.081], [-2.162, 7.643, 1.081], [-10.809, 7.643, 1.081], [-2.162, 1.529, 1.081], [-8.647, 6.115, 1.081], [-4.324, 6.115, 1.081], [-12.971, 6.115, 1.081], [0.0, 6.115, 1.081], [-8.647, 4.586, 3.243], [-4.324, 4.586, 3.243], [-8.647, 10.701, 3.243], [0.0, 4.586, 3.243], [-6.486, 9.172, 3.243], [-6.486, 3.057, 3.243], [-10.809, 9.172, 3.243], [-2.162, 3.057, 3.243], [-6.486, 7.643, 5.405], [-2.162, 7.643, 5.405], [-10.809, 7.643, 5.405], [-2.162, 1.529, 5.405], [-8.647, 6.115, 5.405], [-4.324, 6.115, 5.405], [-12.971, 6.115, 5.405], [0.0, 6.115, 5.405], [-4.288, 4.581, 7.511], [-8.679, 4.521, 7.533], [-6.459, 3.071, 7.567], [-2.128, 3.053, 7.578], [0.022, 4.592, 7.55], [-8.668, 10.679, 7.564], [-10.819, 9.135, 7.596], [-6.532, 9.128, 7.593], [-4.247, 6.188, 9.58], [0.034, 6.213, 9.63], [-8.72, 5.998, 9.703], [4.291, 6.099, 9.708], [-6.551, 7.498, 9.689], [-10.829, 7.572, 9.755], [-2.11, 7.723, 9.754], [-2.12, 1.57, 9.774], [-4.225, 4.792, 11.733], [0.073, 4.649, 11.722], [-8.804, 4.297, 11.794], [-8.664, 10.526, 11.787], [-2.139, 3.246, 11.846], [-6.356, 3.298, 11.849], [-10.89, 9.078, 11.928], [-6.659, 8.745, 12.009], [-7.266, 7.506, 14.428], [-11.115, 8.237, 14.477], [-3.596, 6.701, 14.526], [-2.015, 2.812, 14.517], [-5.844, 3.503, 14.572], [0.173, 5.868, 14.568], [-8.977, 11.272, 14.639], [-5.162, 10.576, 14.703], [-9.372, 6.78, 15.72], [-0.216, 1.36, 15.705], [-5.681, 5.881, 15.748], [-1.904, 5.094, 15.768], [-4.053, 2.085, 15.784], [1.903, 4.354, 15.763], [-7.278, 9.725, 15.776], [-3.538, 8.999, 15.902], [-1.826, 7.402, 16.993], [-5.594, 8.154, 17.027], [-3.976, 4.368, 17.001], [-0.176, 3.605, 17.008], [2.002, 6.671, 17.01], [-9.347, 8.976, 17.045], [-11.464, 5.923, 17.043], [-7.724, 5.151, 17.105], [-3.498, 8.953, 18.414], [-5.654, 5.919, 18.378], [-9.43, 6.696, 18.366], [-0.255, 1.321, 18.336], [-4.054, 2.073, 18.36], [-7.262, 9.736, 18.377], [1.911, 4.375, 18.365], [-1.885, 5.132, 18.369], [-3.57, 6.674, 19.654], [-5.744, 3.622, 19.649], [-5.201, 10.514, 19.661], [-8.975, 11.268, 19.642], [0.213, 5.903, 19.637], [-7.363, 7.458, 19.674], [-11.152, 8.205, 19.645], [-1.969, 2.845, 19.633], [-3.494, 8.963, 20.942], [-5.652, 5.911, 20.934], [-9.449, 6.668, 20.944], [-0.261, 1.315, 20.924], [-4.037, 2.072, 20.923], [-7.274, 9.742, 20.946], [1.921, 4.38, 20.931], [-1.86, 5.142, 20.924], [-5.571, 8.194, 22.241], [-7.727, 5.135, 22.219], [-11.512, 5.897, 22.232], [2.002, 6.651, 22.229], [-1.782, 7.42, 22.23], [-9.348, 8.952, 22.228], [-0.158, 3.593, 22.207], [-3.945, 4.36, 22.201], [-3.499, 8.964, 23.508], [-5.66, 5.923, 23.508], [-9.435, 6.678, 23.524], [-0.241, 1.315, 23.52], [-4.027, 2.08, 23.505], [-7.289, 9.725, 23.532], [1.907, 4.357, 23.519], [-1.875, 5.131, 23.496], [-3.581, 6.683, 24.785], [-5.739, 3.63, 24.774], [-5.209, 10.496, 24.808], [-9.001, 11.249, 24.816], [0.199, 5.906, 24.792], [-7.362, 7.444, 24.817], [-11.146, 8.195, 24.813], [-1.95, 2.844, 24.786], [-3.486, 8.975, 26.082], [-5.643, 5.902, 26.075], [-9.45, 6.66, 26.09], [-0.275, 1.308, 26.081], [-4.037, 2.088, 26.066], [-7.285, 9.721, 26.119], [1.883, 4.363, 26.09], [-1.879, 5.12, 26.03]]}}], "notes_on_the_results": {"notes": ["the search could add or remove atoms at the chemical potentials given, as if from a reservoir, and the interface energy includes what that gained; had the two crystals been their only source, with pure elements left over, the same cells would give 0.96 J/m², or less if those elements reacted in turn", "the calculated gap is 0.2 to 0.4 eV narrower than the measured one"]}, "run_times": ["structure search with the learned potential PET-MAD, 2 runs (144 to 200 atoms): 771 to 873 s each on 16 vCPUs (AMD EPYC).", "r²SCAN relaxation in our DFT code (144 atoms): 230 s on 16 vCPUs (AMD EPYC).", "r²SCAN single point in our DFT code (144 atoms): 647 s on 60 vCPUs (AMD EPYC).", "r²SCAN relaxation in our DFT code (200 atoms): 306 s on 60 vCPUs (AMD EPYC).", "r²SCAN single point in our DFT code (200 atoms): 258 s on 60 vCPUs (Intel Xeon)."]}